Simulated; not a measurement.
{"formula": "Hf3ZrN2", "space_group": "C2/m", "property": "orbital make-up of the electronic states", "method": {"name": "r²SCAN, with Löwdin's projections of the states", "program": "our DFT code", "known_error": "In our tests on 61 crystals, our DFT code and VASP agreed within 0.05 eV on a centre and 1 point on a share nine times in ten, but another choice of orbitals often changes a share by 10 to 60% of itself, and typically moves a centre by 0.1 eV, or by 0.3 for an early metal's d and 0.7 for a metal's p."}, "notes": ["Our DFT code projects the states on free atoms' orbitals, made orthogonal by Löwdin's method, and our own script averages over energy, so counts and shares are approximate.", "A shell's centre is the mean energy of the middle 80% of its filled states, over all its element's atoms, and its marks are the means around their 10% and 90% points. Its count includes its share of the bonds, so a formally empty shell has one too.", "What a shell has below the lowest energy that is counted, as in the 2s bands of N, O and F, is left out, so its count can be short.", "Energies are from the Fermi level, and states are counted down to −12 eV. A shell may have gaps between its marks, so its centre is a mean and needn't be a level. Weight in a distant band can pull a mark far out, and the centre too.", "Densities of states are of both spins, and are converged to about 5%, except beside narrow peaks and in dips. Those at the Fermi level are averaged over about 0.1 eV, so beside a steep edge they take in its tail.", "The rest of the states lies in shells that aren't named, such as most elements' outer s, or in no orbital, as between the atoms. Most metals' empty p shells aren't projected on, so their neighbours' counts and shares take in part of that weight.", "These states are calculated without spin–orbit coupling, which would split Hf 5d."], "values": {"filled_shells": {"Hf 5d": {"electrons_per_atom": 2.7, "centre_eV": -2.21, "lower_mark_eV": -5.8, "upper_mark_eV": -0.3}, "Zr 4d": {"electrons_per_atom": 2.8, "centre_eV": -2.02, "lower_mark_eV": -5.6, "upper_mark_eV": -0.3}, "N 2p": {"electrons_per_atom": 4.1, "centre_eV": -5.17, "lower_mark_eV": -6.3, "upper_mark_eV": -3.5}}, "states_at_the_fermi_level_per_eV_per_atom": 0.73, "mean_states_per_eV_per_atom_in_ranges_from_the_fermi_level": {"−1.5 to 0 eV": 0.77, "−0.3 to 0 eV": 0.79, "0 to 0.3 eV": 0.58, "0 to 1.5 eV": 0.32}, "shares_at_the_fermi_level_percent": {"Hf 5d": 60, "Zr 4d": 22, "N 2p": 6, "the rest": 11}, "states_at_the_fermi_level_per_eV_per_atom_of_its_element": {"Hf 5d": 0.89, "Zr 4d": 0.98, "N 2p": 0.13}}, "structure": {"cell": {"a": 11.806, "b": 3.243, "c": 11.224, "beta": 118.53}, "sites": [["Hf", "4i", 0.1273, 0, 0.4808], ["Hf", "4i", 0.1282, 0, 0.9802], ["Hf", "4i", 0.3719, 0, 0.2697], ["Zr", "4i", 0.3751, 0, 0.772], ["N", "4i", 0.2492, 0, 0.8762], ["N", "4i", 0.2527, 0, 0.3787]], "relaxed_in": "r²SCAN", "starting_structure": "a calculated one from the Alexandria database"}, "ground_state": {"method": "r²SCAN", "program": "our DFT code", "energy_above_hull_meV_per_atom": 9, "magnetic_order": "none"}, "notes_on_the_results": {"notes": ["Within 1.5 eV of the Fermi level the density of states, per eV and atom and averaged over about 0.1 eV, is highest (1.09) at −1.10 eV. It stays above half of that from −1.38 to +0.18 eV. Within 1.5 eV of the Fermi level it is lowest (0.19) at +0.75 eV."]}, "run_times": {"this_property": ["Our DFT code, r²SCAN single point with density of states (12 atoms, 12×12×12 k-mesh, 21×21×21 k-mesh for the density of states): 4.3 min on 16 vCPUs (AMD EPYC)."]}}